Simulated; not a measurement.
{"formula": "SrSi7P10", "space_group": "P1", "property": "point defect", "of": {"defect": "Co on Sr's site"}, "method": {"name": "r²SCAN supercell at one k-point, searched from several starting structures in PBEsol, corrected for its size, and set against HSE06's band edges", "program": "VASP 6.6.1, with our DFT code for the band edges and the permittivity, and pydefect 0.10.1 for the correction", "known_error": "Twenty-nine levels of Ti to Cu, nearly all in tetrahedral semiconductors, were 0.2 eV from measured ones on average, but both in gaps of over 3.5 eV were 0.8 too high; formation energies were 0.5 eV off for Schottky and Frenkel pairs, nearly all in halides, and a like calculation of neutral oxygen vacancies was 0.8 eV off."}, "notes": ["Charges from +3 to −1 were calculated, in a supercell of 54 atoms whose images lie 9.5 Å apart. There, at one mean-value k-point, away from Γ, VASP relaxed 24 defect structures with PBEsol, and then, with r²SCAN, the best at each charge that the defect held. A relaxation stops, often at its first step in the second functional, once it is predicted to gain under 4 meV more in the first or 8 meV in the second, and that gain is counted. One that runs out of steps may have up to 50 meV left. The size correction (after Kumagai and Oba) uses a static permittivity of 14.8 to 19.0 by axis."], "caution": "Some of these results are doubtful; see the notes after them.", "structure": {"cell": {"a": 6.185, "b": 8.095, "c": 8.193, "alpha": 106.77, "beta": 99.14, "gamma": 105.19}, "sites": [["Sr", "1a", -0.0001, 0.0031, 0.0009], ["Si", "1a", 0.0431, 0.8233, 0.4481], ["Si", "1a", 0.2342, 0.5837, 0.0865], ["Si", "1a", 0.4197, 0.2963, 0.7406], ["Si", "1a", 0.4875, 0.6384, 0.5226], ["Si", "1a", 0.5702, 0.0096, 0.363], ["Si", "1a", 0.6662, 0.3803, 0.1713], ["Si", "1a", 0.9501, 0.4617, 0.6196], ["P", "1a", 0.1027, 0.3513, 0.8182], ["P", "1a", 0.2136, 0.7252, 0.6468], ["P", "1a", 0.28, 0.092, 0.4569], ["P", "1a", 0.3508, 0.4269, 0.2509], ["P", "1a", 0.443, 0.8462, 0.081], ["P", "1a", 0.5452, 0.1608, 0.9139], ["P", "1a", 0.6722, 0.5546, 0.7285], ["P", "1a", 0.7579, 0.9046, 0.5586], ["P", "1a", 0.8392, 0.2518, 0.3473], ["P", "1a", 0.9161, 0.6389, 0.1644]], "relaxed_in": "r²SCAN", "starting_structure": "a calculated one from the Open Quantum Materials Database"}, "values": {"host_band_gap_eV": 1.36, "stable_charges": [2, 1, 0, -1], "transition_levels": [{"charges": "+2/+1", "above_valence_band_eV": 0.08, "below_conduction_band_eV": 1.28}, {"charges": "+1/0", "above_valence_band_eV": 0.32, "below_conduction_band_eV": 1.04}, {"charges": "0/-1", "above_valence_band_eV": 0.91, "below_conduction_band_eV": 0.45}], "formation_energy_with_fermi_level_at_valence_band_top_eV": {"+3": 3.43, "+2": 2.79, "+1": 2.88, "0": 3.2, "-1": 4.11}, "formation_energy_with_fermi_level_in_mid_gap_eV": 3.2, "growth_for_these_energies": {"favours_the_defect": "most", "chemical_potentials_from_elements_at_0_K_eV": {"Co": -1.71, "Sr": -3.21}, "in_equilibrium_with": ["solid SiP from the Materials Project", "solid CoP₃ from the Materials Project"]}, "unpaired_electrons": {"+2": 1, "+1": 2, "0": 1, "-1": 2}, "capture_of_a_carrier": {"charge_before": -1, "captures": "hole", "zero_phonon_line_eV": 0.91, "relaxation_energy_eV": 0.22, "mean_phonon_energy_meV": 36, "huang_rhys_factor": 6.3, "classical_barrier_to_nonradiative_capture_eV": 0.53, "emission_peak_if_radiative_eV": 0.69, "emission_width_at_300_K_eV": 0.27}}, "ground_state": {"method": "r²SCAN", "program": "our DFT code", "energy_above_hull_meV_per_atom": 0, "magnetic_order": "none"}, "notes_on_the_results": {"notes": ["Aligned by the mean electrostatic potential, HSE06's valence-band top lies 0.28 eV below r²SCAN's, and its conduction-band bottom 0.08 eV above r²SCAN's, whose gap is 1.00 eV with the supercell's settings. Unless it is said below, a deep level stays put while those edges move, so its depth changes by that edge's shift.", "At a charge of +1, with two unpaired electrons and 64% of the atoms' spin on one Co, it has 5 P at 2.33 to 2.72 Å and 2 Si at 2.45 to 2.52 Å, where Sr had 12 P at 3.36 to 3.77 Å (of which 8 P are now 4.04 to 5.51 Å away), and lies 2.4 Å off the site. At a charge of 0, with one unpaired electron and 86% of the atoms' spin on one Co, it has 5 P at 2.33 to 2.78 Å and 2 Si at 2.46 to 2.53 Å, where Sr had 12 P at 3.36 to 3.77 Å (of which 8 P are now 4.03 to 5.45 Å away), and lies 2.3 Å off the site. At a charge of +2, with one unpaired electron and 86% of the atoms' spin on one Co, it has 5 P at 2.35 to 2.77 Å and 2 Si at 2.45 to 2.55 Å, where Sr had 12 P at 3.36 to 3.77 Å (of which 8 P are now 3.99 to 5.50 Å away), and lies 2.3 Å off the site, and one P atom has moved 1.0 Å off its site. At a charge of −1, with two unpaired electrons and 92% of the atoms' spin on one Co, it has 5 P at 2.38 to 2.67 Å and 2 Si at 2.40 to 2.45 Å, where Sr had 12 P at 3.36 to 3.77 Å (of which 8 P are now 4.06 to 5.49 Å away), and lies 2.4 Å off the site.", "At a charge of −1 the defect can capture a hole from the valence-band top, which frees 0.91 eV. The atoms then move, by 1.8 amu^½ Å in mass-weighted distance, and give 0.22 eV to phonons, so the emission peaks at 0.69 eV. Of that relaxation, 0.06 eV is the correction for the cell's size, mostly for the ions' polarisation beyond it. The motion and its forces are only those within the cell. By the forces that set off that motion, the phonons' mean energy is 36 meV, and so the Huang–Rhys factor is 6.3. That makes the band 0.21 eV wide at half its height in the cold, and 0.27 eV at 300 K. The two states' parabolas cross 0.53 eV up, which is the classical barrier to capture without light. Any error in HSE06's gap passes into these energies. Stiff modes rule the phonons' mean energy, so the Huang–Rhys factor is a lower bound. This isn't the light of a transition within Co's own d or f shells, which wasn't calculated. In our tests in GaN, this method's emission peaks were 0.15 to 0.9 eV too low.", "At a charge of −1 at least one starting structure didn't settle, or rearranged the whole cell, and is left out. Where Co has a partly filled d or f shell, its levels are less sure, since r²SCAN misplaces such a shell. That near the valence-band top, and at so high a charge, (+2/+1) may not lie in the gap at all, given the error of the correction for the cell's size.", "At a charge of +3, where it isn't stable, the last carriers may be the band's own, which only so small a cell holds near the defect. The level (+2/+1) lies inside r²SCAN's own valence band, and would leave the gap if it moved with that edge to HSE06's. The charge +1 is stable by only 0.12 eV, which is within this method's error, so it may not be stable at all. At a charge of +1, 0, +2 and −1 it has moved so far that it is really an interstitial beside a vacancy. Places off the site weren't searched at a charge of +1, and so small an ion may lie lower at one. Only the nearest neighbours are listed, so longer bonds may be left out.", "The remaining notes are on the crystal's structure and ground state.", "At its size, the gap in r²SCAN is typically 20 to 40% too narrow, by our tests, and can be under half the real one."]}, "run_times": {"this_property": ["Our DFT code, r²SCAN single point (18 atoms, 36 k-points): 31 s on 4 vCPUs (AMD EPYC).", "Our DFT code, HSE06 single point with band energies (18 atoms, 45 k-points, bands at 5 k-points): 3.4 min on 32 vCPUs (AMD EPYC).", "Our DFT code, r²SCAN single point with band energies (18 atoms, 60 k-points, bands at 4 k-points): 13 s on 16 vCPUs (AMD EPYC).", "Our DFT code, r²SCAN DFPT Γ-point phonons, permittivity and Born charges with their ground state (18 atoms, 80 k-points, further k-points of its own for the field's response): 3.3 min on 16 vCPUs (AMD EPYC).", "pydefect, finite-size charge corrections, 28 runs: 2 to 3 s each on 4 vCPUs, summing to 68 s.", "Its runs, timed or not, include those on the perfect crystal, and any on an element, but not those behind its hull of competing phases."]}}